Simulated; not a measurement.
{"formula": "La2ZnIrO6", "space_group": "P2_1/c", "property": "lattice thermal conductivity", "of": {"temperature_K": 300}, "method": {"name": "the phonons' Boltzmann equation with three-phonon, four-phonon and isotope scattering but none by spins, and wave-like tunnelling between branches, on forces from r²SCAN", "program": "The DFT code, phono3py 4.13 and FourPhonon 1.3, with our own scripts for the force constants", "known_error": "Our test against measurement left out runs that failed such a check."}, "notes": ["The crystal is taken as perfectly ordered, and any mixing of its elements on one kind of site, as in a solid solution, would usually lower the conductivity, and greatly if their masses differ widely.", "The forces are those of the ferromagnetic state that was calculated, at 0 K. Heat that the spins carry is left out, and so is their scattering of phonons. That scattering would lower the lattice's part, above all where the spins are disordered. In our test at 300 K, MnF₂, MnO and MnTe, and NiO and Fe₂O₃ with a U, came out at 0.7 to 1.4 times their measured conductivities, but Cr₂O₃ at 3.4 times.", "Wavevectors q are in the reciprocal axes of the conventional cell.", "The values leave out spin–orbit coupling.", "The remaining notes are on the crystal's structure and ground state.", "The magnetic orders were compared without spin–orbit coupling, which is strong on Ir, and can change which is lowest.", "r²SCAN can choose the wrong magnetic order, or give one to a crystal that really has none."], "caution": "Some of these results are doubtful; see the notes after them.", "structure": {"cell": {"a": 5.59, "b": 5.723, "c": 9.631, "beta": 125.12}, "sites": [["La", "4e", 0.2348, 0.0523, 0.7487], ["Zn", "2a", 0, 0, 0], ["Ir", "2d", 0.5, 0, 0.5], ["O", "4e", 0.1552, 0.2052, 0.4516], ["O", "4e", 0.2588, 0.7132, 0.4543], ["O", "4e", 0.3427, 0.0193, 0.2542]], "relaxed_in": "r²SCAN", "starting_structure": "a calculated one from the Materials Project"}, "values": {"conductivity_W_per_m_K": null}, "ground_state": {"method": "r²SCAN", "program": "dft", "energy_above_hull_meV_per_atom": 12, "magnetic_order": "ferromagnetic", "kind_of_order_is_decided_in_this_method": false}, "notes_on_the_results": {"notes": ["The conductivity isn't settled, since the fitted force constants miss the harmonic forces by 6.2%, where the limit is 5%. That is a failure of the fit, which in a magnet or a metal can come of the electrons changing their state as the atoms move.", "The fitted force constants miss the cubic forces by 36.3%, where the limit is 25%. That is a failure of the fit, which in a magnet or a metal can come of the electrons changing their state as the atoms move. The solution itself came to 3.26 W/(m K), as a mean over directions. That and the figures below may be far off, and count as no values. The force constants were fitted to the forces in 70 randomly displaced supercells, without the long-range forces of Born charges, for which the crystal's gap in r²SCAN is too narrow.", "By direction, the solution came to 3.44 W/(m K) along a, 2.72 along b and 3.45 along c, and its principal values are 2.72, 3.38 and 3.68. The lowest lies along b.", "The heat capacity is 2.74 MJ/(m³ K). In displacements as large as classical thermal motion's, the cubic forces are 18% of the harmonic ones. The strongest bonds set that figure, which says little of a loosely held atom. Over all the modes, most of which carry little heat, the phonons' widths are on average 3.1% of their frequencies. Four-phonon collisions make 7% of the scattering of those that carry the heat.", "Half of the heat is carried by phonons below 50 cm⁻¹, and nine tenths below 142, in a spectrum that reaches 664. Half is carried by free paths of over 26 nm, in modes that hold 0.70% of the heat capacity. Half is carried by phonons that are faster than 2.5 km/s, and half by those that live longer than 9.9 ps. These medians follow whichever modes still carry the heat, so more scattering can raise them.", "By frequency, 33% of the heat is carried below 40 cm⁻¹, and from there, in steps of 20 cm⁻¹, the shares are 30, 13, 7, 3, 4, 5, 0 and 1%, with 5% above 200. By branch, counted from the lowest at each wavevector, the first 6 carry 22, 24, 27, 3, 4 and 2%, and the other 54 together 18%.", "These are the 8 modes with the largest shares of the heat on this mesh of 315 wavevectors, each with its number of equivalent wavevectors, its frequency, speed and lifetime, and their joint share: branch 3 at q = (1/9, 0, 0), ×2, 43 cm⁻¹, 5.1 km/s, 32 ps, 5.2%; branch 3 at q = (1/9, 0, −1/5), ×2, 39 cm⁻¹, 5.0 km/s, 34 ps, 5.0%; branch 3 at q = (1/9, 1/7, −1/5), ×4, 57 cm⁻¹, 4.7 km/s, 11 ps, 2.8%; branch 3 at q = (0, 0, 1/5), ×2, 46 cm⁻¹, 5.2 km/s, 16 ps, 2.7%; branch 3 at q = (1/9, 1/7, 0), ×4, 60 cm⁻¹, 4.7 km/s, 11 ps, 2.7%; branch 3 at q = (0, 1/7, 1/5), ×4, 62 cm⁻¹, 4.5 km/s, 11 ps, 2.6%; branch 2 at q = (0, 1/7, 0), ×2, 25 cm⁻¹, 2.9 km/s, 36 ps, 2.3%; branch 3 at q = (0, 1/7, 0), ×2, 38 cm⁻¹, 4.1 km/s, 18 ps, 2.2%. The modes nearest Γ also stand for the longer waves that the mesh misses, so their shares, and those of the lowest frequencies, depend on the mesh.", "It would be 6% higher without four-phonon scattering, the same with one isotope of each element, and the same by relaxation times. Tunnelling between modes gives 11% of it, or 0.37 W/(m K), which is left out of the shares of the heat above. Our own correction for the longest sound waves, which phono3py's mesh samples poorly, gives 15% of the conductivity. In grains of 100 nm, whose walls scatter every phonon, it is 2.46 W/(m K), or 75% as much. Of the heat in those grains, tunnelling aside, half is carried below 59 cm⁻¹ and nine tenths below 151, and the lowest three branches carry 64%. With the bulk crystal's tunnelling, the conductivity within such a grain is 2.52 W/(m K) along a, 2.16 along b and 2.57 along c. Tunnelling isn't calculated again for the mean values without four-phonon scattering, with one isotope of each element and in grains, but is held at 0.37 W/(m K).", "By the fitted force constants, the lowest optical mode at Γ is 72 cm⁻¹, with 76% of its kinetic energy on La and 14% on Ir; and the lowest mode of the waves that double the cell, at q = (0, 0, 1/2), is 52 cm⁻¹, with 54% of its kinetic energy on La, 23% on Ir and 13% on O.", "A separate calculation of its harmonic spectrum, by frozen waves, found no imaginary mode at its own wavevectors.", "The remaining notes are on the crystal's structure and ground state.", "The magnetic order is undecided, since the lowest states are too close to rank with confidence.", "The gap depends on the order: in r²SCAN and on the same k-points, another state, with opposed spins and no net moment, has a gap that is 0.16 eV wider.", "Without a U, the gap in r²SCAN of a compound with moments on an open d shell can be several times too narrow."]}, "run_times": {"this_property": ["Drawing of randomly displaced supercells: 2 s on 4 vCPUs (AMD EPYC).", "r²SCAN single point, 74 runs (spin-polarised): from 72 s (60 atoms, 3×3×3 k-mesh) to 9.3 min (100 atoms, 36 k-points) on 16 vCPUs (AMD EPYC), summing to 4.8 h.", "phono3py and FourPhonon, phonon Boltzmann transport with three-phonon scattering and randomly sampled four-phonon processes, after a fit of force constants to given forces (20 atoms, 315 three-phonon q-points): 4.8 min on 16 vCPUs (AMD EPYC).", "Together these used 78 vCPU-hours."]}}